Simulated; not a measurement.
{"formula": "Sc2TiO5", "space_group": "Cmc2_1", "property": "large polarons", "method": {"name": "r²SCAN, by Fröhlich's model and Feynman's solution of it, from the band masses, the Born charges and the vibrations at Γ", "program": "dft", "known_error": "In our tests on six simple semiconductors and halides, the electrons' coupling lay within 20% of the value that follows from measurements in five (listed by Devreese, arXiv:cond-mat/0004497) and was half of it in CuCl (whose measured phonon we took from memory), and holes, edges of d or f bands and compounds of Pb, Bi or Po weren't tested."}, "notes": ["Masses are in electron masses, at the polar phonons' energy from each band edge, and α is the Fröhlich coupling. The model leaves out short-range forces, which can trap a carrier whatever its α.", "Here k is in the reciprocal vectors of the cell that is given.", "The remaining notes are on the crystal's structure and ground state.", "In a wide-gap oxide of Ti, V, Nb, Ta, Mo or W, the gap in r²SCAN is typically 0 to 15% below the measured edge of absorption, by our tests."], "structure": {"cell": {"a": 3.844, "b": 10.14, "c": 10.242}, "sites": [["Sc", "4a", 0, 0.1372, 0], ["Sc", "4a", 0, 0.1943, 0.3129], ["Ti", "4a", 0, 0.1331, 0.6226], ["O", "4a", 0, 0.0371, 0.1824], ["O", "4a", 0, 0.0539, 0.455], ["O", "4a", 0, 0.2289, 0.8049], ["O", "4a", 0, 0.3008, 0.4957], ["O", "4a", 0, 0.3148, 0.1332]], "relaxed_in": "r²SCAN", "starting_structure": "a calculated one from the Materials Project"}, "values": {"electron_frohlich_coupling": 4.77, "electron_polaron_binding_meV": 434, "electron_polaron_mass_m_e": null, "hole_frohlich_coupling": 3.16, "hole_polaron_binding_meV": 278, "hole_polaron_mass_m_e": null, "mean_longitudinal_polar_phonon_meV": 84}, "ground_state": {"method": "r²SCAN", "program": "dft", "energy_above_hull_meV_per_atom": 0, "magnetic_order": "none"}, "notes_on_the_results": {"notes": ["ε∞ is 4.40 and ε₀ is 18.7, and 1/ε∞ − 1/ε₀, as a mean over directions, is 0.173. The longitudinal polar modes that screen most lie between 64 and 104 meV.", "Electrons, at a point near k = (0, 0.67, 0): the conductivity mass is 3.6, and α uses ⟨√m⟩² = 4.7. Summed over the polar modes, α is 4.77, and with a mean phonon of 85 meV the length √(ħ/2mω) is 3.1 Å. The polaron is bound by 434 meV, and its mass is 24. With the band's anisotropy, the coupling adds to the polaron's mass, to first order, as α = 7.34 would in a round band. By direction and band, the masses run from about 1.2 to 25 or more, so one mass stands for them only roughly. The polaron's mass counts as no value, since at so strong a coupling it rises steeply with any error in α, and the carrier may trap itself. Many carriers would lie further from the edge than the band was followed, so the conductivity mass and the polaron's mass are rough.", "Holes, at Γ: the conductivity mass is 1.8, and α uses ⟨√m⟩² = 2.0. Summed over the polar modes, α is 3.16, and with a mean phonon of 84 meV the length √(ħ/2mω) is 4.7 Å. The polaron is bound by 278 meV, and its mass is 4.7. With the band's anisotropy, the coupling adds to the polaron's mass, to first order, as α = 4.52 would in a round band. By direction and band, the masses run from about 0.56 to 7.1 or more, so one mass stands for them only roughly. So heavy a carrier, with so short a length, may really be a small polaron, which this model doesn't describe. The band is no ellipsoid, and by a rough estimate its warping could change the polaron's mass by over a fifth. So the polaron's mass counts as no value. Another valley at a point near k = (0.26, 0, 0), 0.06 eV further from the gap, is left out. By another interpolation of the bands, summed over the whole zone with any other valleys, the conductivity mass is about 2.0 instead.", "Each band within 0.12 eV of an edge is calculated out to 0.4 Å⁻¹ from it, and interpolated smoothly between the calculated directions. The conductivity mass is from the carriers' mean squared speed in those bands, by Boltzmann's weights. Their kT is set to two fifths of the phonons' energy, so that a parabolic band's current would be carried at that energy.", "For the coupling and the range of masses, a band is taken as a parabola in each direction, which understates α and the polaron's mass where it flattens further out. Where it doesn't reach the phonons' energy, the parabola is fitted where it comes nearest to that, and is rough. In the coupling, a split-off band counts by its Boltzmann factor at 300 K, or is left out if it's over 0.04 eV away and flat in some direction. A polaron's mass is the conductivity mass times the factor that Feynman's whole solution gives for the ellipsoid that best fits its band."]}, "run_times": {"this_property": ["r²SCAN DFPT Γ-point phonons, permittivity and Born charges with their ground state (16 atoms, 48 k-points, 192-point k-mesh for the field's response in a reduced basis): 4.5 min on 16 vCPUs (AMD EPYC).", "r²SCAN single point with band energies (16 atoms, 48 k-points, bands at 99 k-points): 18 s on 16 vCPUs (AMD EPYC).", "r²SCAN single point with band energies, 6 runs (16 atoms, 48 k-points): from 6 s (bands at 1 k-point) to 25 s (bands at 10 k-points) on 4 vCPUs, summing to 68 s.", "Together these used 82 vCPU-minutes."]}}